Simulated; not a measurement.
{"material": "amorphous SiO₂/largely crystalline HfO₂ with an oxide layer of 50% Al and 50% Ta, at 10.9×10¹⁴ cations/cm²", "family": "thinner and thicker dipole layers between amorphous silica and largely crystalline hafnia", "design": {"dopant": "Ta", "codopant": "Al", "share": 50, "cations": 12}, "added_cations_1e14_per_cm2": {"Al": 5.44, "Ta": 5.44}, "method": "Learned potentials made this structure. NEP89 quenched the two films, and PET-MAD relaxed them, and then, with every mass set to 25 u, melted the middle of the stack at 5000 K, held it at 3200 K for 4.5 ps, cooled it to 1400 K in 9 ps and then to 100 K, and relaxed it. r²SCAN at 500 eV (PAW, Γ point, dipole correction) then relaxed it for up to 12 steps, towards 0.12 eV/Å. Atoms tagged 0 stayed where the potentials put them, and those tagged 2 moved as one body. The undoped stacks' and crystalline oxides' values were calculated beforehand in the DFT code, with the same PAW files. A threshold shift is the vacuum step of a blank, which is the same stack with a layer of HfO₂, less this stack's. The blank's layer has as many cations as this one. What HSE06 adds to the blank is taken from a blank with eight. No cell was tested for whether bonds still join the silica to the hafnia.", "check_against_measurements": "At this dose the method failed its check. With La, Al and Y, mean shifts from the blank were 0.37 V off, where predicting no shift gives 0.29, though the three came out in the measured order. From the stack with no layer, which wasn't the check's zero, they were 0.20 V off. The measured values were interpolated or scaled from other doses, and the other elements and quantities are unchecked at this one. Measured with Al alone, in other stacks: +40 mV for each 10¹⁴/cm² (Suarez-Segovia et al., IEEE Electron Device Letters), and +0.12 V for 0.56 nm of its oxide (Zheng et al., IEEE Transactions on Electron Devices, 2022). Measured with Ta alone, in other stacks: about +0.1 V from a cap of unknown dose (Sato et al., VLSI Symposium 2008).", "limits": "There is no silicon channel, gate metal or fixed charge, and the layer was put at the interface by hand. The potentials have no explicit long-range electrostatics. PET-MAD's energies favour large dipoles more than r²SCAN's do, so it probably exaggerates differences between layers. The slab's free faces can set its gap. The melt's height is fixed by an assumed volume for each oxide, which the added thickness mostly repeats.", "note": "This is one small glass. Its step scatters from glass to glass by 0.6 to 1.2 V, depending on the layer, so only the mean of many is a prediction. A state's shares are as the DFT code divides it among the atoms, and another division would give other shares.", "zero_of_the_shifts": "The blank only adds HfO₂ to HfO₂, which should shift nothing, yet its vacuum step lies 0.41 ± 0.05 V from that of the stack with no layer, for an unknown cause. So the zero of these shifts is unsure by about that much, and those from the blank were mostly more negative than the measured ones.", "threshold_shift_of_all_cells_V": {"mean": 0.024, "standard_error": 0.073, "cells": 128, "mean_from_the_stack_with_no_layer": 0.434}, "r2SCAN": {"vacuum_step_hafnia_less_silica_eV": -3.029, "slab_gap_eV": 3.432, "highest_filled_state_shares": {"Si": 0.03, "O": 0.96, "Hf": 0.0, "Al": 0.0, "Ta": 0.01}, "lowest_empty_state_shares": {"Si": 0.0, "O": 0.34, "Hf": 0.09, "Al": 0.0, "Ta": 0.56}, "threshold_shift_V": 0.446, "largest_force_left_eV_per_angstrom": 0.077, "dopants": {"Al": {"effective_coordination_number": 4.19, "oxygen_bond_angstrom": 1.781, "share_of_its_oxygens_on_Si": 0.33, "share_of_its_oxygens_on_Hf": 0.29}, "Ta": {"effective_coordination_number": 4.88, "oxygen_bond_angstrom": 1.93, "share_of_its_oxygens_on_Si": 0.37, "share_of_its_oxygens_on_Hf": 0.33}}, "Si_O_Si_bridges": 39, "oxygens_on_one_Si": 18, "O_O_bonds": 0}, "structure_from_the_learned_potentials": {"cell_angstrom": [10.5, 10.5, 30.0], "elements": "Si O O O O O Si O O O O O Si Si O Si O O O Si O O O Si O Si Si Si O O Si Si O Si Si Si O O O Si Si O Si O O Si O O O O O Si O Si O O O O Si O Si O Si O O O O O O O O O O O O O O O Hf Hf O O O O O Hf Hf Hf Hf O O O O O O O Hf O Hf Hf O Hf O Hf Hf O O O O O Hf O O O O O O Hf O O O Hf O O Hf Hf O Hf O O Hf O Hf Hf O Hf O O O O O O Hf Hf O Al O O Ta Ta O Ta Al Ta O Ta O O Al O Ta O Al O Al O O O O O O O O O O O O O O Al", "tags": "110111110011111110000100100001110110001000001000001010101010001011100111111222121221212111212211212222212221112112122112121111122212212211122211111111111111111111111111111111111111", "positions_angstrom": [[9.318, 1.068, 11.334], [1.305, 4.992, 12.59], [5.498, 1.942, 7.606], [5.306, 7.298, 11.747], [4.726, 1.68, 12.161], [3.576, 7.829, 9.898], [2.506, 6.777, 9.252], [7.666, 1.308, 11.408], [8.62, 5.064, 6.506], [3.021, 6.167, 7.812], [0.192, 10.013, 13.597], [6.735, 5.24, 11.318], [5.022, 8.309, 10.52], [5.438, 5.735, 12.2], [5.613, 5.452, 13.772], [9.048, 8.475, 16.304], [8.201, 7.456, 11.455], [2.45, 4.68, 5.603], [6.457, 4.384, 7.835], [3.416, 8.642, 6.067], [3.221, 0.674, 7.246], [8.15, 5.892, 9.125], [1.993, 8.897, 6.863], [6.089, 3.212, 6.784], [7.299, 9.49, 12.859], [8.752, 9.887, 7.128], [2.376, 6.126, 6.297], [6.188, 8.374, 7.618], [5.011, 3.895, 5.78], [3.838, 1.518, 9.69], [0.952, 7.046, 17.335], [3.362, 1.664, 11.247], [9.232, 0.253, 5.829], [8.117, 5.958, 10.768], [10.276, 5.583, 12.709], [0.744, 7.982, 7.39], [3.233, 3.182, 7.599], [9.786, 8.64, 7.301], [1.116, 7.576, 8.921], [7.53, 5.58, 7.622], [8.826, 3.444, 6.407], [0.48, 1.343, 7.446], [0.002, 1.269, 5.886], [3.533, 9.895, 5.037], [9.967, 7.196, 16.772], [3.462, 3.5, 5.999], [7.404, 2.807, 5.936], [4.726, 8.61, 7.0], [8.807, 0.345, 8.447], [3.287, 2.171, 5.092], [7.589, 6.216, 16.068], [3.953, 1.818, 8.148], [2.449, 0.414, 11.674], [2.821, 0.724, 5.64], [2.168, 5.514, 10.185], [9.991, 2.781, 5.48], [4.018, 5.016, 11.882], [9.069, 2.975, 7.949], [2.486, 4.646, 11.52], [6.768, 6.92, 7.2], [9.789, 1.638, 8.506], [0.836, 6.633, 6.459], [0.046, 1.142, 13.972], [7.237, 9.408, 6.954], [5.204, 9.787, 11.196], [10.064, 1.782, 10.077], [2.503, 3.042, 11.318], [3.229, 7.18, 5.386], [1.272, 0.677, 5.126], [9.451, 5.211, 11.336], [9.499, 9.955, 11.392], [6.049, 8.375, 9.238], [3.779, 3.69, 19.394], [9.032, 5.386, 21.326], [9.009, 1.88, 21.157], [10.112, 5.389, 24.914], [2.055, 5.395, 24.953], [7.624, 3.646, 23.145], [2.506, 1.919, 19.632], [0.907, 0.139, 24.534], [6.713, 0.096, 19.313], [10.15, 3.638, 22.957], [2.057, 8.888, 24.953], [3.798, 1.912, 21.296], [4.857, 5.401, 24.895], [10.464, 0.158, 20.848], [3.488, 8.893, 23.419], [10.379, 3.646, 20.843], [2.581, 5.303, 19.538], [3.866, 8.902, 21.235], [4.859, 1.9, 24.897], [9.542, 4.309, 16.598], [10.149, 7.14, 22.957], [4.898, 7.145, 22.937], [0.046, 1.926, 17.746], [6.574, 3.653, 19.236], [8.74, 5.396, 23.441], [3.599, 7.075, 19.376], [8.74, 1.896, 23.441], [0.908, 7.141, 24.536], [7.626, 7.148, 23.146], [6.148, 0.149, 24.529], [4.857, 8.898, 24.893], [2.561, 8.968, 19.594], [0.909, 3.64, 24.536], [2.369, 0.141, 23.135], [4.897, 3.644, 22.94], [1.064, 8.828, 21.117], [9.131, 10.477, 19.269], [1.986, 7.538, 16.203], [6.15, 3.647, 24.528], [4.91, 5.45, 16.562], [6.395, 8.717, 20.768], [7.297, 5.398, 24.958], [6.336, 1.885, 20.981], [2.372, 3.644, 23.139], [10.113, 8.897, 24.913], [6.066, 6.945, 16.919], [9.05, 3.747, 19.338], [2.059, 1.89, 24.953], [6.32, 5.39, 21.138], [6.15, 7.148, 24.526], [3.775, 5.386, 21.293], [1.027, 5.527, 20.812], [5.098, 7.065, 20.777], [7.726, 5.346, 19.705], [1.032, 1.955, 21.122], [3.489, 1.893, 23.421], [7.3, 1.9, 24.963], [7.622, 0.15, 23.147], [5.181, 3.608, 20.838], [7.297, 8.9, 24.959], [3.488, 5.396, 23.421], [5.302, 0.117, 20.856], [2.369, 7.143, 23.134], [8.74, 8.899, 23.44], [8.993, 8.953, 21.233], [1.278, 3.588, 19.218], [1.716, 3.402, 15.793], [4.896, 0.146, 22.94], [10.117, 1.89, 24.91], [10.148, 0.137, 22.954], [10.349, 7.227, 20.836], [7.759, 1.964, 19.418], [9.424, 5.049, 13.961], [5.308, 4.488, 15.176], [9.595, 1.576, 15.152], [8.717, 8.416, 14.722], [9.062, 8.627, 12.755], [3.296, 8.815, 15.639], [9.884, 9.797, 16.662], [6.384, 1.881, 15.858], [8.431, 4.863, 15.354], [0.602, 3.634, 17.222], [3.468, 0.25, 15.705], [7.885, 9.01, 19.44], [7.758, 8.586, 17.456], [2.815, 1.816, 17.548], [2.86, 2.025, 15.636], [1.037, 7.692, 18.862], [6.258, 0.444, 12.321], [4.563, 2.831, 15.37], [1.946, 10.258, 13.166], [3.224, 9.238, 17.648], [9.479, 0.962, 16.779], [6.977, 3.71, 15.42], [2.826, 8.942, 13.844], [1.435, 0.155, 19.44], [7.875, 1.653, 17.218], [9.99, 1.813, 12.608], [5.023, 8.219, 15.74], [6.29, 6.758, 18.971], [5.455, 0.983, 17.15], [1.401, 5.51, 17.717], [3.968, 0.283, 19.379], [10.387, 7.229, 12.814], [8.82, 7.169, 19.472], [6.416, 0.957, 14.271], [1.696, 1.316, 14.225], [3.873, 0.4, 17.536]]}, "structure_after_r2SCAN": {"cell_angstrom": [10.5, 10.5, 30.0], "elements": "Si O O O O O Si O O O O O Si Si O Si O O O Si O O O Si O Si Si Si O O Si Si O Si Si Si O O O Si Si O Si O O Si O O O O O Si O Si O O O O Si O Si O Si O O O O O O O O O O O O O O O Hf Hf O O O O O Hf Hf Hf Hf O O O O O O O Hf O Hf Hf O Hf O Hf Hf O O O O O Hf O O O O O O Hf O O O Hf O O Hf Hf O Hf O O Hf O Hf Hf O Hf O O O O O O Hf Hf O Al O O Ta Ta O Ta Al Ta O Ta O O Al O Ta O Al O Al O O O O O O O O O O O O O O Al", "tags": "110111110011111110000100100001110110001000001000001010101010001011100111111222121221212111212211212222212221112112122112121111122212212211122211111111111111111111111111111111111111", "positions_angstrom": [[9.364, 1.051, 11.257], [1.449, 5.011, 12.572], [5.498, 1.942, 7.606], [5.405, 7.255, 11.676], [4.728, 1.595, 12.209], [3.588, 7.808, 9.9], [2.512, 6.774, 9.24], [7.711, 1.276, 11.249], [8.62, 5.064, 6.506], [3.021, 6.167, 7.812], [0.317, 9.985, 13.478], [6.867, 5.176, 11.298], [5.041, 8.277, 10.483], [5.553, 5.702, 12.127], [5.732, 5.463, 13.707], [9.306, 8.474, 16.1], [8.283, 7.399, 11.391], [2.45, 4.68, 5.603], [6.457, 4.384, 7.835], [3.416, 8.642, 6.067], [3.221, 0.674, 7.246], [8.206, 5.88, 9.09], [1.993, 8.897, 6.863], [6.089, 3.212, 6.784], [7.366, 9.462, 12.71], [8.752, 9.887, 7.128], [2.376, 6.126, 6.297], [6.188, 8.374, 7.618], [5.011, 3.895, 5.78], [3.945, 1.543, 9.694], [1.235, 7.044, 17.055], [3.41, 1.637, 11.219], [9.232, 0.253, 5.829], [8.224, 5.899, 10.709], [10.427, 5.607, 12.584], [0.744, 7.982, 7.39], [3.233, 3.182, 7.599], [9.786, 8.64, 7.301], [1.12, 7.573, 8.928], [7.53, 5.58, 7.622], [8.826, 3.444, 6.407], [0.48, 1.343, 7.446], [0.002, 1.269, 5.886], [3.533, 9.895, 5.037], [10.235, 7.185, 16.522], [3.462, 3.5, 5.999], [7.404, 2.807, 5.936], [4.726, 8.61, 7.0], [8.807, 0.345, 8.447], [3.287, 2.171, 5.092], [7.823, 6.171, 16.019], [3.953, 1.818, 8.148], [2.438, 0.392, 11.494], [2.821, 0.724, 5.64], [2.216, 5.496, 10.169], [9.991, 2.781, 5.48], [4.147, 4.964, 11.798], [9.069, 2.975, 7.949], [2.598, 4.63, 11.478], [6.768, 6.92, 7.2], [9.789, 1.638, 8.506], [0.836, 6.633, 6.459], [0.204, 1.113, 13.847], [7.237, 9.408, 6.954], [5.19, 9.759, 11.149], [10.138, 1.796, 10.053], [2.573, 3.024, 11.323], [3.229, 7.18, 5.386], [1.272, 0.677, 5.126], [9.605, 5.2, 11.223], [9.577, 9.941, 11.284], [6.08, 8.363, 9.232], [4.16, 3.683, 19.093], [9.437, 5.413, 21.039], [9.414, 1.893, 20.892], [10.536, 5.407, 24.623], [2.479, 5.413, 24.662], [8.047, 3.665, 22.854], [2.88, 1.914, 19.337], [1.331, 0.157, 24.243], [7.084, 0.133, 19.093], [10.574, 3.656, 22.665], [2.48, 8.906, 24.662], [4.196, 1.905, 20.998], [5.281, 5.419, 24.604], [10.847, 0.179, 20.554], [3.912, 8.911, 23.127], [10.783, 3.676, 20.554], [2.972, 5.302, 19.201], [4.248, 8.913, 20.952], [5.282, 1.918, 24.605], [9.818, 4.291, 16.405], [10.573, 7.159, 22.666], [5.322, 7.163, 22.645], [0.37, 1.922, 17.588], [6.947, 3.688, 18.962], [9.164, 5.414, 23.15], [3.957, 7.089, 19.085], [9.164, 1.914, 23.15], [1.332, 7.159, 24.244], [8.049, 7.166, 22.854], [6.572, 0.167, 24.237], [5.281, 8.916, 24.601], [2.92, 8.966, 19.309], [1.333, 3.658, 24.244], [2.793, 0.159, 22.844], [5.321, 3.662, 22.649], [1.447, 8.834, 20.838], [9.501, 10.497, 18.982], [2.258, 7.53, 15.918], [6.574, 3.666, 24.237], [5.112, 5.445, 16.474], [6.766, 8.73, 20.512], [7.721, 5.416, 24.667], [6.714, 1.925, 20.724], [2.796, 3.662, 22.847], [10.536, 8.915, 24.622], [6.274, 6.959, 16.716], [9.432, 3.779, 19.086], [2.483, 1.908, 24.662], [6.718, 5.408, 20.879], [6.574, 7.166, 24.234], [4.164, 5.388, 20.985], [1.432, 5.548, 20.497], [5.465, 7.076, 20.492], [8.098, 5.379, 19.427], [1.428, 1.975, 20.831], [3.913, 1.911, 23.13], [7.724, 1.918, 24.672], [8.045, 0.168, 22.855], [5.565, 3.636, 20.539], [7.721, 8.918, 24.668], [3.912, 5.414, 23.13], [5.655, 0.151, 20.564], [2.793, 7.162, 22.842], [9.163, 8.917, 23.148], [9.386, 8.981, 20.956], [1.668, 3.599, 18.935], [2.004, 3.378, 15.553], [5.32, 0.164, 22.648], [10.541, 1.908, 24.618], [10.572, 0.155, 22.663], [10.742, 7.234, 20.53], [8.129, 1.999, 19.183], [9.543, 5.09, 13.815], [5.51, 4.465, 15.086], [9.84, 1.6, 15.072], [8.829, 8.401, 14.571], [9.153, 8.597, 12.607], [3.583, 8.783, 15.335], [10.181, 9.774, 16.434], [6.676, 1.871, 15.676], [8.644, 4.85, 15.233], [0.896, 3.622, 16.98], [3.761, 0.22, 15.41], [8.241, 9.036, 19.206], [8.044, 8.621, 17.257], [3.129, 1.767, 17.272], [3.116, 1.977, 15.374], [1.363, 7.71, 18.57], [6.327, 0.405, 12.187], [4.833, 2.795, 15.226], [2.043, 10.188, 12.983], [3.551, 9.195, 17.354], [9.781, 0.931, 16.673], [7.198, 3.732, 15.305], [3.031, 8.908, 13.57], [1.802, 0.155, 19.162], [8.182, 1.666, 17.071], [10.008, 1.777, 12.552], [5.308, 8.173, 15.414], [6.615, 6.772, 18.744], [5.791, 0.863, 16.908], [1.692, 5.512, 17.445], [4.319, 0.254, 19.082], [10.534, 7.252, 12.664], [9.177, 7.195, 19.21], [6.702, 0.985, 14.094], [1.864, 1.257, 14.056], [4.182, 0.351, 17.229]]}, "run_times": ["melt and quench of 2 cells with the learned potential PET-MAD, 64 runs (180 atoms): 3,320 to 6,117 s each on 4 vCPUs (AMD EPYC, Intel Xeon).", "r²SCAN relaxation, 128 runs (180 atoms): 128 to 906 s each on 16 vCPUs (AMD EPYC, Intel Xeon).", "HSE06 single point, 4 runs (180 atoms): 454 to 671 s each on 16 vCPUs (AMD EPYC)."]}